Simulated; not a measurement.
{"formula": "Nb3Ru2Au", "space_group": "P4/mmm", "property": "optical response and colour of a metal", "method": {"name": "r²SCAN", "program": "dft", "known_error": "In our tests on 21 metals, its reflectance near 633 nm missed the measured one by 4 percentage points in the median, but by 19 to 28 in copper, TiN and AuAl₂, and in an earlier test by 38 in VN."}, "notes": ["The spectrum is that of independent particles, without local fields or spin–orbit coupling. The free electrons' damping isn't calculated, but taken as 0.1 eV. The transitions between bands are smeared by 0.1 eV, and their lifetimes, which would smooth peaks and dips, are left out.", "A reflectance is a flat surface's at normal incidence, and the colour is that of its mirror reflection in daylight. They and ε are means over polarisations. The film is free-standing and has that mean ε, and the sunlight is AM1.5G. The sphere is far smaller than the wavelength, and a value for a range is a mean over photon energy.", "The lowest plasmon is taken as the first energy at which ε₁ rises through zero with an ε₂ under 2, or under 5 if that zero is sharp. The strongest peak of energy loss can lie far higher. Over 8 eV ε₁ often grazes zero, so the plasmon can be many eV wide, and another zero could have counted. Its energy hasn't been tested against measurement."], "structure": {"cell": {"a": 3.009, "c": 10.927}, "sites": [["Nb", "1a", 0, 0, 0], ["Nb", "2g", 0, 0, 0.3135], ["Ru", "2h", 0.5, 0.5, 0.1443], ["Au", "1d", 0.5, 0.5, 0.5]], "relaxed_in": "r²SCAN", "starting_structure": "a calculated one from the Alexandria database"}, "values": {"unscreened_plasma_energy_of_free_electrons_eV": 4.99, "least_unscreened_plasma_energy_over_polarisations_eV": 3.05, "polarisation_of_plasmon_and_onset": "across c", "lowest_plasmon_eV": 12.34, "interband_onset_eV": null, "reflectance_percent": {"450 nm": 58, "550 nm": 58, "633 nm": 61, "650 nm": 61}, "permittivity_at_633_nm": {"ε1": 0.98, "ε2": 31}, "interband_ε2": {"0.5 eV": 46, "0.75 eV": 48, "1 eV": 52, "1.25 eV": 55, "1.5 eV": 35, "2 eV": 30, "3 eV": 24, "5 eV": 12}, "colour_CIELAB": {"L*": 81, "a*": 1, "b*": 1, "C*": 2}, "sunlight_absorbed_by_an_opaque_piece_percent": 37, "daylight_through_a_10_nm_film_percent": 15, "width_of_hyperbolic_range_eV": 0.0, "absorption_of_a_small_sphere_in_water_um2_per_um3": {"400 to 700 nm": 9.5, "700 to 1350 nm": 3.5}, "mean_interband_ε2_from_800_to_2500_nm": 48}, "ground_state": {"method": "r²SCAN", "program": "dft", "energy_above_hull_meV_per_atom": 63, "magnetic_order": "none"}, "notes_on_the_results": {"notes": ["The free electrons' plasma energy is 4.99 eV (5.7 across c and 3.1 along c). The plasmon is given for light polarised across c, where the crystal conducts best. That polarisation's ε₁ first rises through zero at 1.11 eV, but with an ε₂ of 50 that is too damped to count as a plasmon. The lowest zero that is sharp, or has little loss, is the plasmon at 12.34 eV.", "Up to 8 eV, the mean ε₂ of the transitions between bands has a local peak of 57 at 1.1 eV. For light polarised across c, the ε₂ of the transitions between bands is already over 1 at 0.3 eV, the lowest energy that is looked at, so no onset is given. A clear window, in which it stays under 1 just above the plasmon, is looked for only where the plasmon lies under 5 eV.", "At 633 nm, by axis, ε is −4.9 + 31i across c and 13 + 31i along c. Depending on the polarisation, it reflects 63% across c and 56% along c, a contrast of 7 points.", "The absorption of a small sphere of it in water has no strong, clear peak between 0.5 and 5 eV, but rises to 43 μm² per μm³ by 5 eV. The sphere's plasmon needs ε₁ near −3.5 and a small ε₂.", "From 2.40 eV to 3.35 eV, ε₁ is negative for one polarisation and positive for another, and that is the widest of several such stretches. But to count as hyperbolic it has to be larger in size than ε₂ in both, and no such range is 0.05 eV wide. Within that stretch it comes nearest at 3.09 eV, where ε is −3.7 + 23i across c and 4.0 + 25i along c."]}, "run_times": {"this_property": ["r²SCAN single point with independent-particle optics (6 atoms, 588 k-points, 147-point k-mesh for the optics, 103 bands, k·p interpolation between the k-points): 50 s on 4 vCPUs (AMD EPYC)."]}}